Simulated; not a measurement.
{"reaction": "PF3 → PF2 + F", "what": "Loss of F from phosphorus trifluoride as a radical, in the gas", "about": "Each species is calculated as one uncharged molecule in vacuum, in its lowest form found, whatever its form in a real solid, liquid or vapour. Molecules are chosen to fill series, and some have never been made.", "series": ["Loss of F from MF3 as a radical, in the gas", "Loss of X from PX3 as a radical, in the gas", "Loss of F from PFZ2 as a radical, in the gas", "Loss of F from PFₙ as a radical, in the gas"], "method": {"program": "The DFT code, in Gaussian basis sets, with all electrons and scalar relativity (X2C).", "structures": "Shapes, conformers and spins were searched with the learned potential OrbMol-v2. The lowest few of each spin were then relaxed in PBE0-D3(BJ), which also gave the harmonic vibrations. That used x2c-TZVPPall on C and H, and the energies' basis on other atoms.", "energies": "Single points on those structures, each with a search for lower electronic states, in x2c-TZVPPall (quadruple zeta from K on) with added diffuse functions, and with no counterpoise correction. Open shells are unrestricted, and so is a singlet where that lowers it. Each species has the spin that is lowest in ωB97M-V, which is the main method. ωB97M(2) is a double hybrid.", "CCSD(T)": "On restricted Hartree–Fock orbitals, in x2c-TZVPPall, plus MP2's change on going to x2c-QZVPPall with added diffuse functions. Hf to Hg instead have cc-pwCVTZ-PP and cc-pwCVQZ-PP, with core potentials. The valence is correlated, with any shells just under it, and the rest is frozen. It isn't extrapolated to a complete basis.", "thermal_terms": "An ideal gas at 1 bar, of rigid rotors with PBE0-D3(BJ)'s unscaled harmonic vibrations. The entropy of modes under about 100 cm⁻¹ is damped by Grimme's formula. Only one conformer counts, so entropies and free energies of floppy molecules are rough. All the methods share these terms, and the spin–orbit shift.", "charges_and_bond_orders": "Intrinsic charges and spin populations come from the DFT code's own form of intrinsic atomic orbitals, and bond orders are Wiberg–Mayer indices in similar orbitals.", "spin_orbit_coupling": "Only degenerate radicals' first-order lowering is counted, from their PBE0 orbitals, or for a free atom from the DFT code's built-in PBE atom."}, "check_against_measurements": "On 36 measured main-group bond enthalpies (nearly all to H, halogens or alkyls, and none of them to Ga or In), ωB97M-V is off by a mean of 10 kJ/mol (3.1%), and passes the marks that were set beforehand. Its changes between like molecules are 18% off, and 40 of the 40 clear ones have the right sign. The other methods' mean errors are PBE0-D3(BJ) 4.7% on 39, r²SCAN-D4 5.4% on 39, ωB97M(2) 3.3%, CCSD(T) 3.3% on 38. Cases that the two ωB97M functionals were probably fitted to don't count for those.", "check_of_the_search": "Of 139 random reactions that were searched again, with 2.5 times the effort and other random starts, 0 of 263 species and 2 of 32 saddles came out over 4 kJ/mol lower. The largest fall in a barrier was 41 kJ/mol (13%). The reaction enthalpies moved by a mean of 0.1 kJ/mol (0.04%). That leaves out 1 whose repeat hadn't ended.", "products_less_reactants": {"enthalpy_at_298_K_kJ_per_mol": {"ωB97M-V": 549.6, "PBE0-D3(BJ)": 527.4, "r²SCAN-D4": 536.7, "ωB97M(2)": 545.8, "CCSD(T)": 546.3}, "agreement": "The 5 values agree on its sign. They span 22 kJ/mol, or 4% of ωB97M-V's.", "its_parts_kJ_per_mol": {"ωB97M-V electronic energy": 556.7, "spin–orbit shift": -1.7, "PBE0-D3(BJ) zero-point energy": -10.1, "heating to 298 K": 4.7}, "PBE0-D3(BJ)_entropy_at_298_K_J_per_mol_K": 148, "ωB97M-V_Gibbs_energy_at_1_bar_kJ_per_mol": {"298 K": 505, "500 K": 475, "700 K": 445}, "D3(BJ)_dispersion's_part_of_PBE0's_value_kJ_per_mol": 1.5}, "the_broken_bond_in_PBE0-D3(BJ)": {"ligand": "F", "distances_Å": {"P–F": 1.573}, "bond_order": 0.74, "relaxed_force_constant_N_per_m": 513, "ligand's_intrinsic_charge_e": -0.5, "ligand's_Bader_charge_e": -0.81, "electronic_energy_to_part_the_unrelaxed_fragments_kJ_per_mol": 534, "their_relaxation_afterwards_kJ_per_mol": {"the rest": -1, "the ligand": 0}}, "ceilings_on_the_rate": {"method": "A rough ceiling, as no path was searched: the equilibrium constant, times the rate at which the two products would rejoin if every collision of hard spheres 5 Å across did so, and at most kT/h. A barrier to rejoining, a change of spin or the need to line up makes the real rate lower, perhaps by powers of ten. It's the forward rate alone, in the high-pressure limit, so a small molecule at a reactor's pressure can be far slower, and a surface far faster. The rates aren't checked against measurements, and an error of 10 kJ/mol changes one 8-fold at 300 °C. The methods share their entropies, whose error can be tenfold too, and isn't in the spread.", "200 °C": {"log10_of_the_rate_per_s": {"ωB97M-V": -42.9, "PBE0-D3(BJ)": -40.5, "r²SCAN-D4": -41.5, "ωB97M(2)": -42.5, "CCSD(T)": -42.6}, "spread_across_methods_in_powers_of_ten": 2.4, "in_ωB97M-V": {"set_by": "the products' parting", "ΔH_kJ_per_mol": 551, "log10_of_the_prefactor_of_exp(−ΔH/RT)_per_s": 17.9}}, "300 °C": {"log10_of_the_rate_per_s": {"ωB97M-V": -32.3, "PBE0-D3(BJ)": -30.3, "r²SCAN-D4": -31.2, "ωB97M(2)": -32.0, "CCSD(T)": -32.0}, "spread_across_methods_in_powers_of_ten": 2.0, "in_ωB97M-V": {"set_by": "the products' parting", "ΔH_kJ_per_mol": 551, "log10_of_the_prefactor_of_exp(−ΔH/RT)_per_s": 17.8}}, "400 °C": {"log10_of_the_rate_per_s": {"ωB97M-V": -24.9, "PBE0-D3(BJ)": -23.2, "r²SCAN-D4": -23.9, "ωB97M(2)": -24.6, "CCSD(T)": -24.7}, "spread_across_methods_in_powers_of_ten": 1.7, "in_ωB97M-V": {"set_by": "the products' parting", "ΔH_kJ_per_mol": 551, "log10_of_the_prefactor_of_exp(−ΔH/RT)_per_s": 17.8}}}, "species": [{"species": "PF3", "name": "phosphorus trifluoride", "formula": "F3P", "spin": "singlet", "starts_relaxed": {"by the learned potential": 16, "by DFT, until clearly higher": 3}, "in_PBE0-D3(BJ)": {"bonds_to_the_centre": [{"ligand": "F", "count": 3, "distances_Å": {"P–F": 1.573}, "bond_order": 0.74, "relaxed_force_constant_N_per_m": 513, "ligand's_intrinsic_charge_e": -0.5}], "angles_degrees": {"F–P–F": [98]}, "centre's_charge_e": {"intrinsic": 1.51, "Bader": 2.43}, "dipole_moment_D": 0.98, "highest_filled_level_eV": -9.26, "orbital_gap_eV": 8.78, "zero_point_energy_kJ_per_mol": 22.5, "entropy_at_298_K_J_per_mol_K": 273, "strongest_harmonic_infrared_bands_[cm⁻¹,km/mol]": [[340, 9], [478, 25], [857, 383], [889, 134]], "atoms_Å": "P 0.000 0.000 0.000; F 1.329 -0.703 -0.460; F 0.592 1.440 0.221; F 0.025 -0.468 1.501"}}, {"species": "PF2", "name": "phosphorus difluoride", "formula": "F2P", "spin": "doublet", "⟨S²⟩_in_ωB97M-V": 0.753, "starts_relaxed": {"by the learned potential": 8, "by DFT, until clearly higher": 3}, "in_PBE0-D3(BJ)": {"bonds_to_the_centre": [{"ligand": "F", "count": 2, "distances_Å": {"P–F": 1.585}, "bond_order": 0.8, "relaxed_force_constant_N_per_m": 503, "ligand's_intrinsic_charge_e": -0.49}], "angles_degrees": {"F–P–F": [99]}, "centre's_charge_e": {"intrinsic": 0.98, "Bader": 1.62}, "centre's_intrinsic_spin_population": 0.88, "dipole_moment_D": 0.95, "highest_filled_level_eV": -6.46, "orbital_gap_eV": 3.99, "zero_point_energy_kJ_per_mol": 12.4, "entropy_at_298_K_J_per_mol_K": 263, "strongest_harmonic_infrared_bands_[cm⁻¹,km/mol]": [[360, 7], [846, 180], [863, 125]], "atoms_Å": "P 0.000 0.000 0.000; F -0.157 0.325 1.544; F 1.241 -0.982 0.087"}}, {"species": "F", "name": "fluorine atom", "formula": "F", "smiles": "[F]", "spin": "doublet", "⟨S²⟩_in_ωB97M-V": 0.752}], "run_times": ["search over shapes, conformers and spins, with the learned potential OrbMol-v2, 2 runs (3 to 4 atoms): 13 to 14 s each on 4 vCPUs (AMD EPYC).", "PBE0-D3(BJ) relaxations and vibrations, in the DFT code, 3 runs (1 to 4 atoms): 4 to 37 s each on 4 vCPUs (AMD EPYC).", "single points in four functionals, with PBE0's charges and bond orders, in the DFT code, 3 runs (1 to 4 atoms): 3 to 16 s each on 4 vCPUs (AMD EPYC).", "CCSD(T) in a triple-zeta basis, and MP2 in a quadruple-zeta one, in the DFT code, 3 runs (1 to 4 atoms): 4 to 9 s each on 4 vCPUs (AMD EPYC).", "PBE0-D3(BJ) single points of the two unrelaxed fragments, in the DFT code (3 atoms): 6 s on 4 vCPUs (AMD EPYC)."]}